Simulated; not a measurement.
{"formula": "La2PtSn3", "space_group": "Pmm2", "property": "relaxed structure and formation energy", "method": {"name": "r²SCAN", "program": "dft", "known_error": "On alloys and other crystals with few anions or none in our tests, it missed measured formation enthalpies by 0.05 eV per atom and volumes by 1.5% on average. Its competing phases and elements may have used any of our builds. Put on one zero, their energies agreed within 0.13 meV per atom in nine of ten, but about one magnetic run in fifty ended in another state."}, "notes": ["A learned potential took the relaxation's first steps, and DFT finished it. No distortion of lower symmetry was looked for, except any that an order of spins or orbitals brings, so the crystal may be unstable against one.", "The values with spin–orbit coupling rest on a further run, with no atom moved. All the others leave it out.", "The hull is built from a list of measured and predicted phases of these elements, in the same method. Most of those were relaxed by a learned potential and then loosely by DFT, which in a few left the potential's cell as it was.", "In our tests the cohesive energies of 22 transition metals missed by 0.4 eV per atom on average, and a compound carries its elements' errors in proportion.", "The states at the Fermi level are averaged over about 0.1 eV.", "A label such as La1 counts that element's sites, in the structure's order.", "The formation energy is relative to double hcp La, fcc Pt and grey Sn.", "Our list of phases has no other structure of this formula, so none was compared.", "r²SCAN puts grey tin, the reference for Sn, about 0.1 eV per atom too far below white tin, the metal (against the real difference in Mehl et al., arXiv:2010.07168). So a metal's formation energy can be about 0.1 eV too high for each Sn atom, as our fit to measured intermetallics also finds, with a wide scatter. That changes its energy above the hull only where elemental Sn is a competing phase."], "values": {"formation_energy_eV_per_atom": -0.892, "energy_above_hull_meV_per_atom": 63, "cohesive_energy_eV_per_atom": 4.78, "band_gap_eV": 0.0, "states_at_fermi_level_per_eV_per_atom": 0.45, "unenhanced_sommerfeld_coefficient_mJ_per_K2_per_mol_of_atoms": 1.06, "density_g_per_cm3": 8.21, "volume_Å3_per_atom": 27.94, "magnetic_order": "none", "formation_energy_with_spin_orbit_eV_per_atom": -0.884, "band_gap_with_spin_orbit_eV": 0.0, "states_at_fermi_level_with_spin_orbit_per_eV_per_atom": 0.46, "dimensions_of_bonding": 3, "is_polar": true, "nearest_neighbours_Å": {"Pt–Sn": 2.62, "Sn–Sn": 2.81, "La–Pt": 3.22, "La–Sn": 3.31}, "neighbours": {"La1": "2 Pt at 3.22 Å and 10 Sn (4 at 3.51, 4 at 3.58 and 2 at 3.69 Å)", "La2": "8 Sn (2 at 3.31, 2 at 3.44 and 4 at 3.46 Å) and 4 Pt at 3.56 Å", "Pt": "3 Sn at 2.62 Å and 6 La (2 at 3.22 and 4 at 3.56 Å)", "Sn1": "1 Pt at 2.62 Å, 2 Sn at 2.82 Å and 6 La (4 at 3.46 and 2 at 3.69 Å)", "Sn2": "2 Pt at 2.62 Å, 1 Sn at 2.81 Å and 6 La (2 at 3.31 and 4 at 3.51 Å)", "Sn3": "3 Sn (1 at 2.81 and 2 at 2.82 Å) and 6 La (2 at 3.44 and 4 at 3.58 Å)"}, "lowest_mixture_of_other_formulas": [{"formula": "La2Sn3", "space_group": "P-1", "share_of_atoms": 0.417, "formation_energy_eV_per_atom": -0.837, "structure_is_from": "the Materials Project"}, {"formula": "LaPtSn2", "space_group": "Immm", "share_of_atoms": 0.333, "formation_energy_eV_per_atom": -0.95, "structure_is_from": "Alexandria"}, {"formula": "LaPtSn", "space_group": "P-62m", "share_of_atoms": 0.25, "formation_energy_eV_per_atom": -1.159, "structure_is_from": "the Materials Project"}], "energy_above_that_mixture_meV_per_atom": 63}, "structure": {"cell": {"a": 4.399, "b": 4.804, "c": 7.933}, "sites": [["La", "1a", 0, 0, 0], ["La", "1b", 0, 0.5, 0.4786], ["Pt", "1c", 0.5, 0, 0.2967], ["Sn", "1c", 0.5, 0, 0.6271], ["Sn", "1d", 0.5, 0.5, 0.1662], ["Sn", "1d", 0.5, 0.5, 0.8123]], "relaxed_in": "r²SCAN", "before_relaxation": {"source": "a calculated one from the Alexandria database", "space_group": "Pmm2", "cell": {"a": 4.331, "b": 4.836, "c": 8.003}, "sites": [["La", "1a", 0, 0, 0], ["La", "1b", 0, 0.5, 0.4787], ["Pt", "1c", 0.5, 0, 0.2982], ["Sn", "1c", 0.5, 0, 0.6292], ["Sn", "1d", 0.5, 0.5, 0.1665], ["Sn", "1d", 0.5, 0.5, 0.8139]]}}, "notes_on_the_results": {"notes": ["No lower state came from starting with parallel spins."]}, "run_times": {"relaxation_and_ground_state": ["The learned potential PET-MAD, first guess at the structure, which DFT may not use (6 atoms): 10 s on 4 vCPUs (AMD EPYC).", "r²SCAN single point, 5 runs (6 atoms): from 13 s (192 k-points, light settings) to 37 s (540 k-points) on 4 vCPUs (Intel Xeon), summing to 2.2 min.", "r²SCAN relaxation (6 atoms, 224 k-points, 5 steps): 50 s on 4 vCPUs (Intel Xeon).", "r²SCAN single point with band energies (6 atoms, 280 k-points, bands at 240 k-points): 25 s on 16 vCPUs (Intel Xeon).", "r²SCAN single point with density of states (6 atoms, 120 k-points, 960-point k-mesh for the density of states): 37 s on 4 vCPUs (Intel Xeon).", "r²SCAN+SOC single point with density of states (6 atoms, 120 k-points, 960-point k-mesh for the density of states): 41 s on 16 vCPUs (Intel Xeon).", "Together these used 33 vCPU-minutes."]}}